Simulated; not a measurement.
{"formula": "Nb5Si3", "space_group": "I4/mcm", "property": "relaxed structure and ground state", "method": {"name": "r²SCANh", "program": "dft", "in_general": "The crystal is relaxed with density functional theory in a plane-wave PAW code, using r²SCANh, a hybrid of r²SCAN with a tenth of exact exchange, with spin. DFT starts from a learned potential's guess (PET-MAD or PET-OMat) where that lies near the starting structure, and from the starting structure too where the guess goes far. A few collinear magnetic orders are tried wherever a moment survives, and the relaxation keeps the starting symmetry unless such an order lowers it. All this is at 0 K, for perfectly ordered crystals, without zero-point energy, spin–orbit coupling, a Hubbard U or long-range dispersion forces. Here r²SCAN relaxes each crystal first and searches its magnetic orders. r²SCANh then relaxes it again on a coarser k-mesh, and its energy is corrected to the usual mesh by the change that r²SCAN shows between the two. That leaves an error of about 2 meV per atom in an insulator, and up to 20 in a metal. Where both functionals give a crystal no moments and a gap of over 0.15 eV, and r²SCAN shows that the coarser mesh displaces its structure, that is corrected in the same way."}, "notes": ["r²SCANh began from r²SCAN's result, and ran on a coarser k-mesh. Its energy is corrected to the usual mesh by the change that r²SCAN shows between the two, which in a metal leaves it uncertain by 5 to 20 meV per atom."], "structure": {"cell": {"a": 6.564, "c": 11.879}, "sites": [["Nb", "4c", 0, 0, 0], ["Nb", "16l", 0.1669, 0.6669, 0.1486], ["Si", "4a", 0, 0, 0.25], ["Si", "8h", 0.3713, 0.8713, 0]], "relaxed_in": "r²SCANh", "starting_structure": "a measured one from the Crystallography Open Database", "before_relaxation": {"space_group": "I4/mcm", "cell": {"a": 6.57, "c": 11.884}, "sites": [["Nb", "4c", 0, 0, 0], ["Nb", "16l", 0.166, 0.666, 0.15], ["Si", "4a", 0, 0, 0.25], ["Si", "8h", 0.375, 0.875, 0]]}}, "values": {"volume_Å3_per_atom": 16.0, "density_g_per_cm3": 7.12, "formation_energy_eV_per_atom": -0.801, "band_gap_eV": 0.0, "magnetic_order": "none"}, "measured": ["Measured at an unlisted temperature: a = 6.570 Å and c = 11.884 Å (Monatshefte für Chemie 86, 859, 1955; COD 1528784). The relaxed volume is 0.2% smaller. In the measured cell, the relaxed fractional coordinates put every atom within 0.04 Å of its measured place."], "notes_on_the_results": {"notes": ["Relaxed Nb₅Si₃: space group I4/mcm, 16 atoms in the primitive cell, 16.00 Å³ per atom, 7.12 g/cm³", "Neighbours: Nb1 has 6 Si (4 at 2.58 and 2 at 2.97 Å) and 8 Nb at 3.02 Å. Nb2 has 5 Si (1 at 2.59, 2 at 2.64 and 2 at 2.73 Å) and 11 Nb at 2.86 to 3.53 Å. Si1 has 10 Nb (8 at 2.73 and 2 at 2.97 Å). Si2 has 1 Si at 2.39 Å and 8 Nb (2 at 2.58, 2 at 2.59 and 4 at 2.64 Å).", "Formation energy: −0.801 eV per atom, from bcc Nb (space group Im-3m) and Si (space group Fd-3m).", "Magnetism: no moments. No lower state with moments came from a search in r²SCAN, or from a start with high spins in r²SCANh.", "r²SCAN had relaxed the crystal to 16.11 Å³ per atom.", "Band gap (r²SCANh): none, so it is a metal."]}, "run_times": {"this_calculation": ["r²SCAN single point, 5 runs (16 atoms): from 7 s (147 k-points, light settings) to 16 s (75 k-points) on 4 vCPUs, summing to 62 s.", "r²SCAN single point, 2 runs (16 atoms, 432 k-points): 6 to 10 s each on 16 vCPUs.", "r²SCAN relaxation (16 atoms, 144 k-points, 5 steps): 7 s on 16 vCPUs (AMD EPYC).", "r²SCANh single point, 3 runs (16 atoms, 75 k-points): from 47 s to 3.8 min (spin-polarised) on 16 vCPUs, summing to 7.4 min.", "r²SCANh relaxation (16 atoms, 75 k-points, 5 steps): 3.0 min on 16 vCPUs (AMD EPYC).", "Together these used 2.9 vCPU-hours."]}}